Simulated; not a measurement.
{"formula": "Na2MnZr2Te6", "space_group": "C2/m", "property": "refractive index and optical absorption", "method": {"name": "r²SCAN+rVV10 by independent particles, moved to HSE06's gap, without excitons, local fields, phonons or spin–orbit coupling", "program": "dft", "known_error": "In our test on PbTe, whose gap spin–orbit coupling nearly closes, this method falsely made it a solar cell of 28% efficiency."}, "notes": ["In a magnet one shift for all transitions is crude, and those within an ion's own shell, which colour many such crystals, are missing. If p, d or f levels of Te form a band edge, spin–orbit coupling mixes them, which can brighten a weak or forbidden transition, though not one that parity forbids, and can shrink the spread between polarisations.", "Spin–orbit coupling, which is left out, may change the gap and this spectrum.", "HSE06 can hold up moments and open a false gap in a compound that is really a metal, as many with one d electron or a mixed valence are.", "The onsets share the error of HSE06's gap. In our tests on eight chalcogenides of divalent manganese, HSE06 missed the measured gap by 0.3 eV on average, and was about 1 eV too narrow in the one oxide.", "The remaining notes are on the crystal's structure and ground state.", "The ground state's band edges weren't searched for again with spin–orbit coupling, so its gap with that may be too wide. The ground state's two gaps alone don't show whether spin–orbit coupling has inverted the bands.", "Without a U, the gap in r²SCAN+rVV10 of a compound with moments on an open d shell can be several times too narrow.", "With spin–orbit coupling a gap in r²SCAN+rVV10 is usually too narrow, unless the bands are inverted, so it needn't be nearer the real one than the gap without.", "r²SCAN+rVV10 can choose the wrong magnetic order, or give one to a crystal that really has none."], "caution": "Some of these results are doubtful; see the notes after them.", "structure": {"cell": {"a": 7.146, "b": 12.432, "c": 7.848, "beta": 107.97}, "sites": [["Na", "4g", 0, 0.1663, 0], ["Mn", "2c", 0, 0, 0.5], ["Zr", "4h", 0, 0.3318, 0.5], ["Te", "4i", 0.2608, 0, 0.2775], ["Te", "8j", 0.2439, 0.1652, 0.7246]], "relaxed_in": "r²SCAN+rVV10", "starting_structure": "a calculated one from the Alexandria database"}, "values": {"refractive_index_at_long_wavelengths": 3.4, "electronic_permittivity": 11.5, "refractive_index_at_589_nm": 3.49, "refractive_index_at_589_nm_by_polarisation": {"at 33° from c": 3.06, "at 16° from a": 3.58, "nearly perpendicular to the ac plane": 3.83}, "birefringence_at_long_wavelengths": 0.812, "birefringence_at_589_nm": 0.769, "abbe_number": null, "onset_of_direct_absorption_at_1_per_μm_eV": 1.09, "onset_above_band_gap_eV": 0.28, "onset_of_direct_absorption_at_10_per_μm_eV": 1.32, "direct_absorption_at_589_nm_per_μm": 30, "efficiency_of_an_ideal_solar_cell_0.5_μm_thick_by_direct_absorption_percent": 22.4}, "ground_state": {"method": "r²SCAN+rVV10", "program": "dft", "energy_above_hull_meV_per_atom": 26, "magnetic_order": "antiferromagnetic"}, "notes_on_the_results": {"notes": ["Spin–orbit coupling takes much of r²SCAN+rVV10's gap, so this spectrum, which lacks it, may be far from the real one.", "Every transition is moved up by 0.30 eV, which makes the least direct gap 0.83 eV, as in HSE06. The band gap in HSE06 is 0.81 eV, and without phonons nothing is absorbed between the two.", "The transition across r²SCAN+rVV10's least direct gap is weak: its Kane energy 2|p|²/m is 0.12 eV, as a mean over polarisations. That is summed over the 2 transitions within about 0.03 eV of the lowest. The first transition at that point whose mean Kane energy is 1 eV or more lies 0.60 eV higher.", "Some polarisation reaches 1 per μm at 1.05 eV, and at 1.27 eV all of them do, a spread of 0.22 eV. The first polarisation lies at 44° from a and the last perpendicular to the ab plane, 87° apart.", "Up to 8 eV, the mean ε₂, smoothed by 0.1 eV, has peaks of 13 at 1.5 eV, 11 at 2.3 eV and 8.8 at 4.1 eV.", "Light of 589 nm lies above the direct gap, so the index there is the real part of a complex one, which we haven't tested and which can change fast with the wavelength. The mean index doesn't rise from 656 nm to 486, where it is 3.19 and 2.38, so it has no Abbe number.", "Sunlight (AM1.5G) offers 54.0 mA/cm² above the band gap of 0.81 eV, of which a film 500 nm thick on a mirror, with no reflection at its front, absorbs 46.6. With only the radiative loss of a perfect absorber with that gap, a film's efficiency would be 22.4%."]}, "run_times": {"this_property": ["HSE06 single point with band energies, 2 runs (22 atoms, 12 k-points, bands at 8 k-points, spin-polarised): 47 to 90 s each on 32 vCPUs.", "PBEsol+U single point, 2 runs (22 atoms, 4 k-points, spin-polarised): 12 to 13 s each on 4 vCPUs (Intel Xeon).", "PBEsol+U search for the lowest filling of the orbitals (22 atoms, 4 k-points, spin-polarised, light settings): 16 s on 4 vCPUs (Intel Xeon).", "r²SCAN+rVV10 single point with independent-particle optics (22 atoms, 72 k-points, 299 bands, k·p interpolation between the k-points, spin-polarised): 3.6 min on 16 vCPUs (Intel Xeon).", "r²SCAN+rVV10 single point with independent-particle optics (22 atoms, 72 k-points, 1 k-point for the optics, 65 empty bands, spin-polarised): 3.7 min on 16 vCPUs (Intel Xeon).", "Together these used 3.2 vCPU-hours."]}}